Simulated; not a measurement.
{"series": "Metals through graphene with a Stone–Wales defect", "what_changes": "the metal", "about": "These values are gathered from the members' own records, and the series may have further members that aren't given here. A pair of members is compared in the methods that have both. The methods disagree on it if two put it in opposite orders, each by more than any stated margin, and it's otherwise too close to tell if one is within that margin. Signs are counted likewise. A percentage is null where the mean size is within the margin. Agreement between methods doesn't show that they're right.", "quantities": [{"quantity": "the barrier for one neutral atom to pass through, from where it lands on the upper face (0 where it falls into the opening; a low one can hide a deep trap, as it leaves out the energy to get away), in eV"}, {"quantity": "the atom's binding energy in the deepest minimum that was found at the opening with the sheet's atoms in their places, from the free atom (positive where it binds), in eV", "methods_and_checks": ["Plane-wave PAW DFT in our DFT code, on a neutral, free-standing sheet. r²SCAN+rVV10 (in TaS₂ and NbS₂, rev-vdW-DF2) relaxed the minima and paths, which the learned potential PET-MAD-S 1.6 proposed, and the other functionals are single points at its structures. The barriers are unchecked, as we found no measured one for a metal's passage through a known opening. Against related measurements, mostly on supported sheets or bulk crystals, r²SCAN+rVV10 missed two of our marks. Taking a top under the free atom's energy plus 0.3 eV as passable, it gave 4 of 5 reported outcomes (3 of them inferred with DFT's help), but not the only one that was blocked, Au at bilayer silica. For K on graphene it gave a binding 46% (0.46 eV) stronger, and a height just over 7% lower, than those on graphite, against marks of 25% and 7%. It met our marks on 6 bond lengths in graphene's holes (1.2% off on average; 4 are EXAFS fits of N-doped carbon powders) and on adatoms' sites and magnetism (5 of 6 right, but not Co's site). The search can miss a lower path or minimum. A second one, with other random starts and twice the effort, moved 5 of 58 random cases' barriers by over 0.1 eV: one down by 0.4 eV (53%), and four up by 8 to 14%. Another learned potential led DFT to a barrier over 0.1 eV lower in 2 of 27 (by 4 to 5%), and to such a deeper minimum in 1 of 28 (by 7% of its binding). Cells about twice as large moved 10 barriers by 0.05 eV on average (1.5% of their mean, but 45% of the smallest), and their binding energies by up to 7%, though the cases that depend most on the k-mesh weren't among them. In 4 cases VASP, on the same structures, differed by up to 0.02 eV in the barrier (at most 8%) and up to 0.13 eV in the binding energy (29% of that one)."], "agreement": {"margin": 0.1, "all methods": {"on_each_pair's_order": {"agree": 325, "disagree": 34, "too_close_to_tell": 47}}, "HSE06+rVV10 against r²SCAN+rVV10": {"on_each_pair's_order": {"agree": 353, "disagree": 8, "too_close_to_tell": 45}, "mean_difference": -0.196, "mean_absolute_difference_as_percent_of_the_mean_size": 13.7}, "rev-vdW-DF2 against r²SCAN+rVV10": {"on_each_pair's_order": {"agree": 349, "disagree": 15, "too_close_to_tell": 42}, "mean_difference": 0.0914, "mean_absolute_difference_as_percent_of_the_mean_size": 13.8}, "RPBE against r²SCAN+rVV10": {"on_each_pair's_order": {"agree": 356, "disagree": 11, "too_close_to_tell": 39}, "mean_difference": -0.529, "mean_absolute_difference_as_percent_of_the_mean_size": 29.7}}}]}